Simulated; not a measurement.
{"formula": "PdH", "space_group": "Fm-3m", "property": "the elastic constants, and the bulk, shear and Young's moduli", "method": {"name": "small strains, starting from the crystal as relaxed in LAK", "program": "VASP 6.6.1", "run_in": "LAK", "as_run": ["VASP strained the relaxed crystal, in LAK."], "in_general": "The cell is strained slightly along each independent direction, its atoms are relaxed, and the elastic constants are read from the stresses, in the ground state's own method and magnetic order. The moduli are Hill's means for a dense polycrystal at 0 K. They say how a perfect crystal gives at first, and nothing of when it yields or breaks. Our DFT code, VASP or ABINIT gives the forces and stresses, and our own scripts fit the constants to them. Outside our DFT code they also relax the atoms, and they correct VASP's stress for its cutoff."}, "notes": ["VASP strained the relaxed crystal, in LAK."], "caution": "Some of these results are doubtful; see the notes after them.", "structure": {"cell": {"a": 4.188}, "sites": [["Pd", "4a", 0, 0, 0], ["H", "4b", 0.5, 0.5, 0.5]], "relaxed_in": "LAK", "starting_structure": "a measured one from the Crystallography Open Database"}, "values": {"bulk_modulus_in_GPa": 150, "shear_modulus_in_GPa": 34, "Young's_modulus_in_GPa": 96}, "notes_on_the_results": {"notes": ["Elastic constants in GPa (atoms relaxed under strains of about 2%): C₁₁ = 168, C₁₂ = 141, C₄₄ = 62.6.", "A polycrystal, by Hill's mean: bulk modulus 150 GPa, shear modulus 34.3 GPa, Young's modulus 95.6 GPa, Poisson's ratio 0.39. The crystal is so anisotropic that the mean is only a rough guide, since Reuss's and Voigt's bounds put the shear modulus between 25.6 and 43.0 GPa."]}, "run_times": {"this_calculation": ["The learned potential PET-OMat, finite-difference Hessian to precondition DFT's relaxation, 2 runs (2 atoms): 1 s each on 4 vCPUs (Intel Xeon).", "VASP, LAK relaxation in a fixed cell for the elastic constants, 2 runs (2 atoms, 28×28×28 k-mesh, 1 step): 3.0 to 4.2 min each on 16 vCPUs (AMD EPYC).", "Together these used 1.9 vCPU-hours."]}}